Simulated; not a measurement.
{"formula": "Ti4CrBi2", "space_group": "I4/mcm", "property": "magnetic ground state among collinear orders", "method": {"name": "r²SCAN", "program": "dft", "known_error": "On metals of V to Ni other than oxides and halides in our tests, it told rightly whether a magnet has a net moment or is an antiferromagnet in 82 of 96, made strong magnets' net moments 14% too large on average, and gave moments to 13 of 22 that have no magnetic order. Its competing phases and elements may have used any of our builds. Put on one zero, their energies agreed within 0.13 meV per atom in nine of ten, but about one magnetic run in fifty ended in another state."}, "notes": ["The moments are spins alone, and a site's is that within a sphere whose radius is about 0.4 of its atom's shortest bond.", "The values with spin–orbit coupling rest on a further run, with no atom moved and the spins started along c. All the others leave it out.", "The polarisation is averaged over about 0.1 eV.", "Moments that are too large can reverse the polarisation's sign, as they do in iron.", "In our tests r²SCAN made most magnetic metals' net moments too large, a few by over half. A weak moment can be several times too large, and even a large one may not be real."], "caution": "Some of these results are doubtful; see the notes after them.", "values": {"magnetic_order": "ferrimagnetic", "kind_of_order_is_decided_in_this_method": true, "net_moment_μB_per_formula_unit": 0.21, "magnetisation_T": 0.017, "site_moments_μB": {"Ti": 0.26, "Cr": -1.1, "Bi": -0.04}, "spin_polarisation_at_fermi_level_percent": 30, "with_spin_orbit": {"sizes_of_spin_moments_μB": {"Ti": 0.28, "Cr": 1.17}, "net_spin_moment_μB_per_formula_unit": 0.27}, "without_it_on_the_same_k_points": {"sizes_of_spin_moments_μB": {"Ti": 0.25, "Cr": 1.07}, "net_spin_moment_μB_per_formula_unit": 0.24}, "list_of_orders": [{"order": "parallel spins on Cr", "energy_meV_per_magnetic_atom": 0}, {"order": "spins opposed in half of the Cr–Cr pairs at 7.44 Å", "energy_meV_per_magnetic_atom": 4.7}, {"order": "spins opposed in all of the Cr–Cr pairs at 7.44 Å (0.9 μB on Cr)", "energy_meV_per_magnetic_atom": 8.7}, {"order": "no moments", "energy_meV_per_magnetic_atom": 19.5}]}, "structure": {"cell": {"a": 10.515, "c": 5.113}, "sites": [["Ti", "16k", 0.079, 0.1925, 0], ["Cr", "4a", 0, 0, 0.25], ["Bi", "8h", 0.1416, 0.6416, 0]], "relaxed_in": "r²SCAN", "starting_structure": "a calculated one from the Materials Project"}, "ground_state": {"method": "r²SCAN", "program": "dft", "energy_above_hull_meV_per_atom": 0}, "notes_on_the_results": {"notes": ["By their coarse meshes of k-points, the list's energies can be several meV off.", "The sites' moments are largely cancelled by an opposed spin that is spread over the other atoms and between them.", "This is the lowest state found from 14 collinear starts. The list's distances and energies, per Cr, are from rougher runs with fewer k-points, on the structure relaxed from parallel spins. With the two compared states relaxed and with the full k-points, the best other state whose large spins aren't parallel lies 4.8 meV per Cr higher."]}}